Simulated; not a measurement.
{"formula": "Ti2CuZn8", "space_group": "C2/m", "property": "magnetic ground state among collinear orders", "method": {"name": "r²SCAN", "program": "dft", "known_error": "On metals with no moment on V to Ni or in an f shell in our tests, it told rightly whether a magnet has a net moment or is an antiferromagnet in 4 of 7, gave moments to 7 of 18 that have no magnetic order, and made weak magnets' moments several times too large. Its competing phases and elements may have used any of our builds. Put on one zero, their energies agreed within 0.13 meV per atom in nine of ten, but about one magnetic run in fifty ended in another state."}, "notes": ["The moments are spins alone, and a site's is that within a sphere whose radius is about 0.4 of its atom's shortest bond.", "r²SCAN can give a metal moments that are too large, or that the real one lacks, and can choose the wrong order."], "caution": "Some of these results are doubtful; see the notes after them.", "values": {"magnetic_order": "antiferromagnetic", "kind_of_order_is_decided_in_this_method": true, "net_moment_μB_per_formula_unit": 0.0, "site_moments_μB": {"Ti": [0.7, -0.7]}, "list_of_orders": [{"order": "the ground state's order (spins opposed in none of the Ti–Ti pairs at 2.79 Å, all at 4.45 Å and none at 6.12 Å)", "energy_meV_per_magnetic_atom": -2.6}, {"order": "parallel spins", "energy_meV_per_magnetic_atom": 0}, {"order": "spins opposed in none of the Ti–Ti pairs at 2.79 Å, none at 4.45 Å and all at 6.12 Å", "energy_meV_per_magnetic_atom": 1.1}, {"order": "spins opposed in 1/4 of the Ti–Ti pairs at 2.79 Å, 3/4 at 4.45 Å and none at 6.12 Å", "energy_meV_per_magnetic_atom": 3.7}, {"order": "spins opposed in all of the Ti–Ti pairs at 2.79 Å, all at 4.45 Å and all at 6.12 Å (0.3 μB on Ti)", "energy_meV_per_magnetic_atom": 35}]}, "structure": {"cell": {"a": 14.224, "b": 4.015, "c": 5.604, "beta": 100.99}, "sites": [["Ti", "4i", 0.2762, 0, 0.3538], ["Cu", "2a", 0, 0, 0], ["Zn", "4i", 0.0902, 0, 0.4328], ["Zn", "4i", 0.1625, 0, 0.8859], ["Zn", "4i", 0.3556, 0, 0.8426], ["Zn", "4i", 0.4673, 0, 0.268]], "relaxed_in": "r²SCAN", "starting_structure": "a calculated one from the Alexandria database"}, "ground_state": {"method": "r²SCAN", "program": "dft", "energy_above_hull_meV_per_atom": 82}, "notes_on_the_results": {"notes": ["By their coarse meshes of k-points, the list's energies can be several meV off.", "Spins are parallel out to 4.01 Å, and opposed in all of the Ti–Ti pairs at 4.38 Å and in all at 5.60 Å. The spins form (001) layers 1.6 to 3.9 Å apart, two up and two down.", "This is the lowest state found from 14 collinear starts. The list's distances and energies, per Ti, are from rougher runs with fewer k-points, on the structure relaxed from parallel spins. With the two compared states relaxed and with the full k-points, this state lies 7.3 meV per Ti below parallel spins. The list leaves out further states, from +4.6 up."]}}